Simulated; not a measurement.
{"formula": "Zr2Al4C5", "space_group": "R-3m", "property": "core-level shift in X-ray photoemission", "of": {"line": "Zr 3d", "reference": "zirconium, in space group 194"}, "method": {"name": "r²SCAN without spin–orbit coupling, with a core electron lifted to the Fermi level on one atom in a supercell of 176 atoms, and the valence electrons relaxed (ΔSCF). Our own script subtracts the reference crystal's result", "program": "VASP 6.6.1", "known_error": "In our tests on 43 lines of metals it missed the measured shifts by 0.3 eV on average, and Pd's and Pt's in intermetallics were about 0.6 too high."}, "notes": ["A positive shift is a higher binding energy than the reference's. The initial-state part is from the level's depth in the ground state, and the screening part is positive where the hole is screened less well than in the reference. Satellites, vibrations and surfaces are left out.", "The level's depth is from the crystal's own cell, and the screening part from two runs of the supercell with the same settings, with the hole and without. There the hole's atom is a species of its own, and the others may have softer PAW files.", "The reference was calculated at its measured structure.", "The remaining notes are on the crystal's structure and ground state.", "A measured crystal that otherwise matches it is reported with a distortion to a lower symmetry, which the calculated one lacks."], "values": {"binding_energy_from_the_fermi_level_eV": 179.25, "binding_energy_shift_eV": 0.45, "initial_state_part_eV": -0.25, "screening_part_eV": 0.7, "counted_from": "the Fermi level", "reference_counted_from": "the Fermi level"}, "structure": {"cell": {"a": 3.343, "c": 41.014}, "sites": [["Zr", "6c", 0, 0, 0.3665], ["Al", "6c", 0, 0, 0.0891], ["Al", "6c", 0, 0, 0.1891], ["C", "3a", 0, 0, 0], ["C", "6c", 0, 0, 0.1363], ["C", "6c", 0, 0, 0.2662]], "relaxed_in": "r²SCAN", "starting_structure": "a measured one from the Crystallography Open Database"}, "ground_state": {"method": "r²SCAN", "program": "our DFT code", "energy_above_hull_meV_per_atom": 29, "magnetic_order": "none"}, "notes_on_the_results": {"notes": ["The remaining notes are on the crystal's structure and ground state.", "The crystal's relaxation began in space group R3m with 11 atoms in the primitive cell, and ended within 0.03 Å of the higher symmetry of space group R-3m."]}, "run_times": {"this_property": ["VASP, r²SCAN ground state with its core levels, 2 runs: 45 s (2 atoms, 5,733 k-points) and 97 s (11 atoms, 675 k-points) on 16 vCPUs (AMD EPYC).", "VASP, r²SCAN ΔSCF core-level binding energy from a ground state and a core-hole run, 2 runs: 9.2 min (36 atoms, 48 k-points) and 23 min (176 atoms, 16 k-points) on 16 vCPUs (AMD EPYC).", "Together these used 9.2 vCPU-hours.", "Its runs, timed or not, include those on its reference."]}}